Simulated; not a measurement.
{"formula": "CaZn5", "space_group": "Cmcm", "property": "Bader charges", "method": {"name": "r²SCAN, with Bader's analysis of the density", "program": "our DFT code", "known_error": "In our tests on over 100 crystals, our DFT code's and VASP's mean charges of an element differed by 0.01 e in the median, and by about 0.3 e at most, in perchlorates, where our DFT code's match a calculation with all the electrons."}, "notes": ["Sites are numbered by element in the order of the structure's list, and are given only where an element's atoms differ by 0.05 e or more.", "A Bader charge is not an oxidation state: in a salt it's usually smaller, and in an alloy it also counts how the atoms share the space.", "Our own script averages the atoms' charges, and gives any maximum of the density on a bond between two like atoms of a non-metal or metalloid to those atoms.", "Electrons between the atoms, as in an electride, count as an atom's unless the density has a maximum there."], "caution": "The crystal's structure or ground state is in some doubt; see the notes after the results.", "structure": {"cell": {"a": 9.964, "b": 8.39, "c": 5.093}, "sites": [["Ca", "4c", 0, 0.181, 0.25], ["Zn", "4c", 0, 0.5663, 0.25], ["Zn", "8e", 0.2795, 0, 0], ["Zn", "8g", 0.1836, 0.7699, 0.25]], "relaxed_in": "r²SCAN", "starting_structure": "a calculated one from the Alexandria database"}, "values": {"mean_charges_e": {"Ca": 1.39, "Zn": -0.28}, "charges_of_unlike_sites_e": {"Zn1": -0.29, "Zn2": -0.21, "Zn3": -0.34}, "mean_basin_volumes_Å3": {"Ca": 15.4, "Zn": 18.2}}, "ground_state": {"method": "r²SCAN", "program": "our DFT code", "energy_above_hull_meV_per_atom": 18, "magnetic_order": "none"}, "notes_on_the_results": {"notes": ["The remaining notes are on the crystal's structure and ground state.", "The crystal lies 18 meV per atom above another structure of this formula, one from the Materials Project in space group P6/mmm."]}, "run_times": {"this_property": ["Our DFT code, r²SCAN single point with Bader charges (12 atoms, 448 k-points): 18 s on 16 vCPUs (Intel Xeon)."]}}